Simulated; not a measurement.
{"formula": "Pt5GaP", "space_group": "P4/mmm", "property": "electric field gradients and quadrupole couplings", "method": {"name": "r²SCAN", "program": "dft", "known_error": "In our tests on 74 crystals, 83 quadrupole couplings of various elements lay typically 10% from the measured ones, and within 25% four times in five, though small ones can be far off."}, "notes": ["The gradients are for atoms at rest. Vzz is the tensor's principal value of largest size. A coupling is the size of eQVzz/h, for the isotope's tabulated quadrupole moment Q (Stone, IAEA, INDC(NDS)-0833, 2021). A site's number counts its element's sites in the structure's order.", "Spin–orbit coupling is left out, which can move the gradients at and beside Pt. In our tests it moved some heavy elements' by next to nothing, and Bi's in Bi₂Se₃ by over half."], "caution": "Some of these results are doubtful; see the notes after them.", "structure": {"cell": {"a": 3.913, "c": 6.888}, "sites": [["Pt", "1a", 0, 0, 0], ["Pt", "4i", 0, 0.5, 0.2903], ["Ga", "1c", 0.5, 0.5, 0], ["P", "1b", 0, 0, 0.5]], "relaxed_in": "r²SCAN", "starting_structure": "a calculated one from the Materials Project"}, "values": {"sites": {"Pt1": {"Vzz_1e21_V_per_m2": null}, "Pt2": {"Vzz_1e21_V_per_m2": null}, "Ga": {"Vzz_1e21_V_per_m2": 0.79, "asymmetry": 0.0, "Vzz_axis": "along c", "isotope": "69Ga", "quadrupole_coupling_size_MHz": 3.26, "highest_NQR_line_MHz": 1.63}, "P": {"Vzz_1e21_V_per_m2": 0.96, "asymmetry": 0.0}}}, "ground_state": {"method": "r²SCAN", "program": "dft", "energy_above_hull_meV_per_atom": 0, "magnetic_order": "none"}, "notes_on_the_results": {"notes": ["In 10²¹ V/m², Vzz comes out as −8.28 (asymmetry 0.00) at Pt1 and +7.34 (asymmetry 0.95) at Pt2. That isn't given as a value, since it's what is left of large parts that cancel, on which our codes have disagreed.", "By Löwdin's projections, Ga's p orbital along the axis of Vzz holds 0.79 electrons, and the two across it 0.75 each on average. These counts move charge from anions to cations, so they compare only between sites with like neighbours, and to about 0.03 electron. So small an imbalance says little about the gradient.", "At P, a coarser mesh of k-points may change the gradient by up to a quarter, or by 0.04 × 10²¹ V/m² where it is small.", "Where the asymmetry is near 1, Vzz's sign and axis say little."]}, "run_times": {"this_property": ["r²SCAN single point with electric field gradients (7 atoms, 3,600 k-points): 22 s on 16 vCPUs (Intel Xeon).", "r²SCAN single point with electric field gradients (7 atoms, 1,728 k-points): 13 s on 4 vCPUs (AMD EPYC).", "r²SCAN single point (7 atoms, 810 k-points): 8 s on 4 vCPUs (AMD EPYC).", "Together these used 7.3 vCPU-minutes."]}}